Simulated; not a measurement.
{"formula": "Mg2Ag5Ga", "space_group": "Pbam", "property": "Bader charges", "method": {"name": "r²SCAN, with Bader's analysis of the density", "program": "our DFT code", "known_error": "In our tests on over 100 crystals, our DFT code's and VASP's mean charges of an element differed by 0.01 e in the median, and by about 0.3 e at most, in perchlorates, where our DFT code's match a calculation with all the electrons."}, "notes": ["Sites are numbered by element in the order of the structure's list, and are given only where an element's atoms differ by 0.05 e or more.", "A Bader charge is not an oxidation state: in a salt it's usually smaller, and in an alloy it also counts how the atoms share the space.", "Our own script averages the atoms' charges, and gives any maximum of the density on a bond between two like atoms of a non-metal or metalloid to those atoms.", "Electrons between the atoms, as in an electride, count as an atom's unless the density has a maximum there."], "values": {"mean_charges_e": {"Mg": 1.58, "Ag": -0.61, "Ga": -0.11}, "charges_of_unlike_sites_e": {"Ag1": -0.62, "Ag2": -0.65, "Ag3": -0.56}, "mean_basin_volumes_Å3": {"Mg": 6.0, "Ag": 21.6, "Ga": 18.2}}, "structure": {"cell": {"a": 5.705, "b": 11.38, "c": 4.26}, "sites": [["Mg", "4g", 0.2157, 0.1306, 0], ["Ag", "2b", 0, 0, 0.5], ["Ag", "4g", 0.2193, 0.3822, 0], ["Ag", "4h", 0.0373, 0.7444, 0.5], ["Ga", "2d", 0, 0.5, 0.5]], "relaxed_in": "r²SCAN", "starting_structure": "a calculated one from the Alexandria database"}, "ground_state": {"method": "r²SCAN", "program": "our DFT code", "energy_above_hull_meV_per_atom": 10, "magnetic_order": "none"}, "run_times": {"this_property": ["Our DFT code, r²SCAN single point with Bader charges (16 atoms, 288 k-points): 20 s on 16 vCPUs (Intel Xeon)."]}}